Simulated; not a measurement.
{"series": "A free film of a compound in the phase polar orthorhombic (Pca2₁) with (100) faces, 6 layers of cations thick, at its crystal's own lattice, with 2 × (O replaced by 2 F) on each face of the cell", "what_changes": "the compound", "about": "These values are gathered from the members' own records, and the series may have further members that aren't given here. A pair of members is compared in the methods that have both. The methods disagree on it if two put it in opposite orders, each by more than any stated margin, and it's otherwise too close to tell if one is within that margin. Signs are counted likewise. A percentage is null where the mean size is within the margin. Agreement between methods doesn't show that they're right.", "quantities": [{"quantity": "the mean surface energy of its two faces, against free HF and H2O at 0 K, in J/m²", "methods_and_checks": ["Single points, in VASP unless another code is named, on r²SCAN+rVV10 structures that the learned potential PET-MAD searched, at 0 K with static nuclei. One-shot HSE06 is HSE06's energy and levels on r²SCAN+rVV10's orbitals, without self-consistency. It hasn't been checked against measurements. A search with twice the effort, from another seed, found a lower form, by over 0.02 J/m², in 3 of 34 films with an ending or moved ions that keep their phase. The largest gain was 0.09 J/m², or 8% of their mean surface energy. The records give the forms so found, but a film with no such start may have missed as much."], "members": [{"member": "HfO2", "note": "The bare film that its change counts from is only metastable, 0.06 J/m² over one that has left the phase, in r²SCAN+rVV10.", "r²SCAN+rVV10": -1.079, "r²SCAN": -1.235, "PBEsol": -1.015, "LDA": -1.144, "one-shot HSE06": -1.075, "HSE06": -1.079}, {"member": "ZrO2", "note": "The bare film that its change counts from is only metastable, 0.03 J/m² over one that has left the phase, in r²SCAN+rVV10.", "r²SCAN+rVV10": -1.098, "r²SCAN": -1.239, "PBEsol": -1.035, "LDA": -1.159, "one-shot HSE06": -1.099, "HSE06": -1.105}, {"member": "Hf0.5Zr0.5O2", "note": "The bare film that its change counts from is only metastable, 0.04 J/m² over one that has left the phase, in r²SCAN+rVV10.", "r²SCAN+rVV10": -1.089, "r²SCAN": -1.237, "PBEsol": -1.025, "LDA": -1.154, "one-shot HSE06": -1.088, "HSE06": -1.093}], "agreement": {"margin": 0.02, "all methods": {"on_each_member's_sign": {"agree": 3, "disagree": 0}, "on_each_pair's_order": {"agree": 0, "disagree": 0, "too_close_to_tell": 3}}, "r²SCAN against r²SCAN+rVV10": {"on_each_member's_sign": {"agree": 3, "disagree": 0}, "on_each_pair's_order": {"agree": 0, "disagree": 0, "too_close_to_tell": 3}, "mean_difference": -0.148, "mean_absolute_difference_as_percent_of_the_mean_size": 13.6, "mean_absolute_difference_in_changes_between_members_as_percent_of_their_mean_size": null}, "PBEsol against r²SCAN+rVV10": {"on_each_member's_sign": {"agree": 3, "disagree": 0}, "on_each_pair's_order": {"agree": 0, "disagree": 0, "too_close_to_tell": 3}, "mean_difference": 0.0637, "mean_absolute_difference_as_percent_of_the_mean_size": 5.8, "mean_absolute_difference_in_changes_between_members_as_percent_of_their_mean_size": null}, "LDA against r²SCAN+rVV10": {"on_each_member's_sign": {"agree": 3, "disagree": 0}, "on_each_pair's_order": {"agree": 0, "disagree": 0, "too_close_to_tell": 3}, "mean_difference": -0.0637, "mean_absolute_difference_as_percent_of_the_mean_size": 5.8, "mean_absolute_difference_in_changes_between_members_as_percent_of_their_mean_size": null}, "one-shot HSE06 against r²SCAN+rVV10": {"on_each_member's_sign": {"agree": 3, "disagree": 0}, "on_each_pair's_order": {"agree": 0, "disagree": 0, "too_close_to_tell": 3}, "mean_difference": 0.00133, "mean_absolute_difference_as_percent_of_the_mean_size": 0.2, "mean_absolute_difference_in_changes_between_members_as_percent_of_their_mean_size": null}, "HSE06 against r²SCAN+rVV10": {"on_each_member's_sign": {"agree": 3, "disagree": 0}, "on_each_pair's_order": {"agree": 0, "disagree": 0, "too_close_to_tell": 3}, "mean_difference": -0.00367, "mean_absolute_difference_as_percent_of_the_mean_size": 0.3, "mean_absolute_difference_in_changes_between_members_as_percent_of_their_mean_size": null}}}, {"quantity": "the film's energy over the compound's usual crystal, against free HF and H2O at 0 K, in meV per cation", "methods_and_checks": ["Single points, in VASP unless another code is named, on r²SCAN+rVV10 structures that the learned potential PET-MAD searched, at 0 K with static nuclei. One-shot HSE06 is HSE06's energy and levels on r²SCAN+rVV10's orbitals, without self-consistency. It hasn't been checked against measurements. A search with twice the effort, from another seed, found a lower form, by over 0.02 J/m², in 3 of 34 films with an ending or moved ions that keep their phase. The largest gain was 0.09 J/m², or 8% of their mean surface energy. The records give the forms so found, but a film with no such start may have missed as much."], "members": [{"member": "HfO2", "note": "The bare film that its change counts from is only metastable, 0.06 J/m² over one that has left the phase, in r²SCAN+rVV10.", "r²SCAN+rVV10": -238.9, "r²SCAN": -262.8, "PBEsol": -206.7, "LDA": -252.2, "one-shot HSE06": -210.7, "HSE06": -211.0}, {"member": "ZrO2", "note": "The bare film that its change counts from is only metastable, 0.03 J/m² over one that has left the phase, in r²SCAN+rVV10.", "r²SCAN+rVV10": -259.3, "r²SCAN": -281.8, "PBEsol": -224.8, "LDA": -270.2, "one-shot HSE06": -231.9, "HSE06": -233.2}, {"member": "Hf0.5Zr0.5O2", "note": "The bare film that its change counts from is only metastable, 0.04 J/m² over one that has left the phase, in r²SCAN+rVV10.", "r²SCAN+rVV10": -250.3, "r²SCAN": -273.5, "PBEsol": -216.8, "LDA": -262.8, "one-shot HSE06": -222.5, "HSE06": -223.3}], "agreement": {"margin": 3.0, "all methods": {"on_each_member's_sign": {"agree": 3, "disagree": 0}, "on_each_pair's_order": {"agree": 3, "disagree": 0}}, "r²SCAN against r²SCAN+rVV10": {"on_each_member's_sign": {"agree": 3, "disagree": 0}, "on_each_pair's_order": {"agree": 3, "disagree": 0}, "mean_difference": -23.2, "mean_absolute_difference_as_percent_of_the_mean_size": 9.3, "mean_absolute_difference_in_changes_between_members_as_percent_of_their_mean_size": 6.9}, "PBEsol against r²SCAN+rVV10": {"on_each_member's_sign": {"agree": 3, "disagree": 0}, "on_each_pair's_order": {"agree": 3, "disagree": 0}, "mean_difference": 33.4, "mean_absolute_difference_as_percent_of_the_mean_size": 13.4, "mean_absolute_difference_in_changes_between_members_as_percent_of_their_mean_size": 11.3}, "LDA against r²SCAN+rVV10": {"on_each_member's_sign": {"agree": 3, "disagree": 0}, "on_each_pair's_order": {"agree": 3, "disagree": 0}, "mean_difference": -12.2, "mean_absolute_difference_as_percent_of_the_mean_size": 4.9, "mean_absolute_difference_in_changes_between_members_as_percent_of_their_mean_size": 11.8}, "one-shot HSE06 against r²SCAN+rVV10": {"on_each_member's_sign": {"agree": 3, "disagree": 0}, "on_each_pair's_order": {"agree": 3, "disagree": 0}, "mean_difference": 27.8, "mean_absolute_difference_as_percent_of_the_mean_size": 11.1, "mean_absolute_difference_in_changes_between_members_as_percent_of_their_mean_size": 3.9}, "HSE06 against r²SCAN+rVV10": {"on_each_member's_sign": {"agree": 3, "disagree": 0}, "on_each_pair's_order": {"agree": 3, "disagree": 0}, "mean_difference": 27.0, "mean_absolute_difference_as_percent_of_the_mean_size": 10.8, "mean_absolute_difference_in_changes_between_members_as_percent_of_their_mean_size": 8.8}}}, {"quantity": "the film's gap, in eV", "methods_and_checks": ["Single points, in VASP unless another code is named, on r²SCAN+rVV10 structures that the learned potential PET-MAD searched, at 0 K with static nuclei. One-shot HSE06 is HSE06's energy and levels on r²SCAN+rVV10's orbitals, without self-consistency. The crystals' ionisation energies in HSE06, one-shot or self-consistent, against 9 from photoemission on oxides and GaN: 7% off on average (our mark is 10%), and 3 are too large in size; the changes between them are 71% off (mark 50%), and 24 of 27 go the right way. This missed our marks. A search with twice the effort, from another seed, found a lower form, by over 0.02 J/m², in 3 of 34 films with an ending or moved ions that keep their phase. The largest gain was 0.09 J/m², or 8% of their mean surface energy. The records give the forms so found, but a film with no such start may have missed as much. One-shot gaps are wider than self-consistent ones by 10% in TiO2, 32% in CeO2, and within 5% of them in our other compounds that had both."], "members": [{"member": "HfO2", "note": "The bare film that its change counts from is only metastable, 0.06 J/m² over one that has left the phase, in r²SCAN+rVV10.", "r²SCAN+rVV10": 5.09, "one-shot HSE06": 6.35, "HSE06": 6.26}, {"member": "ZrO2", "note": "The bare film that its change counts from is only metastable, 0.03 J/m² over one that has left the phase, in r²SCAN+rVV10.", "r²SCAN+rVV10": 4.54, "one-shot HSE06": 5.76, "HSE06": 5.67}, {"member": "Hf0.5Zr0.5O2", "note": "The bare film that its change counts from is only metastable, 0.04 J/m² over one that has left the phase, in r²SCAN+rVV10.", "r²SCAN+rVV10": 4.54, "one-shot HSE06": 5.78, "HSE06": 5.69}], "agreement": {"margin": 0.05, "all methods": {"on_each_member's_sign": {"agree": 3, "disagree": 0}, "on_each_pair's_order": {"agree": 2, "disagree": 0, "too_close_to_tell": 1}}, "one-shot HSE06 against r²SCAN+rVV10": {"on_each_member's_sign": {"agree": 3, "disagree": 0}, "on_each_pair's_order": {"agree": 2, "disagree": 0, "too_close_to_tell": 1}, "mean_difference": 1.24, "mean_absolute_difference_as_percent_of_the_mean_size": 26.3, "mean_absolute_difference_in_changes_between_members_as_percent_of_their_mean_size": 7.3}, "HSE06 against r²SCAN+rVV10": {"on_each_member's_sign": {"agree": 3, "disagree": 0}, "on_each_pair's_order": {"agree": 2, "disagree": 0, "too_close_to_tell": 1}, "mean_difference": 1.15, "mean_absolute_difference_as_percent_of_the_mean_size": 24.3, "mean_absolute_difference_in_changes_between_members_as_percent_of_their_mean_size": 7.3}}}, {"quantity": "the crystal's ionisation energy through the film's faces, as their mean, in eV", "methods_and_checks": ["Single points, in VASP unless another code is named, on r²SCAN+rVV10 structures that the learned potential PET-MAD searched, at 0 K with static nuclei. One-shot HSE06 is HSE06's energy and levels on r²SCAN+rVV10's orbitals, without self-consistency. The crystals' ionisation energies in HSE06, one-shot or self-consistent, against 9 from photoemission on oxides and GaN: 7% off on average (our mark is 10%), and 3 are too large in size; the changes between them are 71% off (mark 50%), and 24 of 27 go the right way. This missed our marks. A search with twice the effort, from another seed, found a lower form, by over 0.02 J/m², in 3 of 34 films with an ending or moved ions that keep their phase. The largest gain was 0.09 J/m², or 8% of their mean surface energy. The records give the forms so found, but a film with no such start may have missed as much. One-shot gaps are wider than self-consistent ones by 10% in TiO2, 32% in CeO2, and within 5% of them in our other compounds that had both."], "members": [{"member": "HfO2", "note": "The bare film that its change counts from is only metastable, 0.06 J/m² over one that has left the phase, in r²SCAN+rVV10.", "r²SCAN+rVV10": 9.46, "one-shot HSE06": 10.22, "HSE06": 10.34}, {"member": "ZrO2", "note": "The bare film that its change counts from is only metastable, 0.03 J/m² over one that has left the phase, in r²SCAN+rVV10.", "r²SCAN+rVV10": 9.37, "one-shot HSE06": 10.12, "HSE06": 10.24}, {"member": "Hf0.5Zr0.5O2", "note": "The bare film that its change counts from is only metastable, 0.04 J/m² over one that has left the phase, in r²SCAN+rVV10.", "r²SCAN+rVV10": 9.41, "one-shot HSE06": 10.16, "HSE06": 10.28}], "agreement": {"margin": 0.05, "all methods": {"on_each_member's_sign": {"agree": 3, "disagree": 0}, "on_each_pair's_order": {"agree": 1, "disagree": 0, "too_close_to_tell": 2}}, "one-shot HSE06 against r²SCAN+rVV10": {"on_each_member's_sign": {"agree": 3, "disagree": 0}, "on_each_pair's_order": {"agree": 1, "disagree": 0, "too_close_to_tell": 2}, "mean_difference": 0.753, "mean_absolute_difference_as_percent_of_the_mean_size": 8.0, "mean_absolute_difference_in_changes_between_members_as_percent_of_their_mean_size": 11.1}, "HSE06 against r²SCAN+rVV10": {"on_each_member's_sign": {"agree": 3, "disagree": 0}, "on_each_pair's_order": {"agree": 1, "disagree": 0, "too_close_to_tell": 2}, "mean_difference": 0.873, "mean_absolute_difference_as_percent_of_the_mean_size": 9.3, "mean_absolute_difference_in_changes_between_members_as_percent_of_their_mean_size": 11.1}}}, {"quantity": "the energy of the change from the bare film, against free HF and H2O at 0 K, in eV for each (O replaced by 2 F)", "methods_and_checks": ["Single points, in VASP unless another code is named, on r²SCAN+rVV10 structures that the learned potential PET-MAD searched, at 0 K with static nuclei. One-shot HSE06 is HSE06's energy and levels on r²SCAN+rVV10's orbitals, without self-consistency. It hasn't been checked against measurements. A search with twice the effort, from another seed, found a lower form, by over 0.02 J/m², in 3 of 34 films with an ending or moved ions that keep their phase. The largest gain was 0.09 J/m², or 8% of their mean surface energy. The records give the forms so found, but a film with no such start may have missed as much."], "members": [{"member": "HfO2", "note": "The bare film that its change counts from is only metastable, 0.06 J/m² over one that has left the phase, in r²SCAN+rVV10.", "r²SCAN+rVV10": -2.417, "r²SCAN": -2.315, "PBEsol": -2.088, "LDA": -2.41, "one-shot HSE06": -2.055, "HSE06": -2.052}, {"member": "ZrO2", "note": "The bare film that its change counts from is only metastable, 0.03 J/m² over one that has left the phase, in r²SCAN+rVV10.", "r²SCAN+rVV10": -2.301, "r²SCAN": -2.204, "PBEsol": -2.001, "LDA": -2.326, "one-shot HSE06": -1.985, "HSE06": -1.991}, {"member": "Hf0.5Zr0.5O2", "note": "The bare film that its change counts from is only metastable, 0.04 J/m² over one that has left the phase, in r²SCAN+rVV10.", "r²SCAN+rVV10": -2.358, "r²SCAN": -2.259, "PBEsol": -2.045, "LDA": -2.368, "one-shot HSE06": -2.021, "HSE06": -2.022}], "agreement": {"margin": 0.03, "all methods": {"on_each_member's_sign": {"agree": 3, "disagree": 0}, "on_each_pair's_order": {"agree": 2, "disagree": 0, "too_close_to_tell": 1}}, "r²SCAN against r²SCAN+rVV10": {"on_each_member's_sign": {"agree": 3, "disagree": 0}, "on_each_pair's_order": {"agree": 3, "disagree": 0}, "mean_difference": 0.0993, "mean_absolute_difference_as_percent_of_the_mean_size": 4.2, "mean_absolute_difference_in_changes_between_members_as_percent_of_their_mean_size": 4.3}, "PBEsol against r²SCAN+rVV10": {"on_each_member's_sign": {"agree": 3, "disagree": 0}, "on_each_pair's_order": {"agree": 3, "disagree": 0}, "mean_difference": 0.314, "mean_absolute_difference_as_percent_of_the_mean_size": 13.3, "mean_absolute_difference_in_changes_between_members_as_percent_of_their_mean_size": 25.0}, "LDA against r²SCAN+rVV10": {"on_each_member's_sign": {"agree": 3, "disagree": 0}, "on_each_pair's_order": {"agree": 3, "disagree": 0}, "mean_difference": -0.00933, "mean_absolute_difference_as_percent_of_the_mean_size": 0.6, "mean_absolute_difference_in_changes_between_members_as_percent_of_their_mean_size": 27.6}, "one-shot HSE06 against r²SCAN+rVV10": {"on_each_member's_sign": {"agree": 3, "disagree": 0}, "on_each_pair's_order": {"agree": 3, "disagree": 0}, "mean_difference": 0.338, "mean_absolute_difference_as_percent_of_the_mean_size": 14.3, "mean_absolute_difference_in_changes_between_members_as_percent_of_their_mean_size": 39.7}, "HSE06 against r²SCAN+rVV10": {"on_each_member's_sign": {"agree": 3, "disagree": 0}, "on_each_pair's_order": {"agree": 2, "disagree": 0, "too_close_to_tell": 1}, "mean_difference": 0.337, "mean_absolute_difference_as_percent_of_the_mean_size": 14.3, "mean_absolute_difference_in_changes_between_members_as_percent_of_their_mean_size": 47.4}}}, {"quantity": "the mean surface stress, in N/m", "methods_and_checks": ["Single points, in VASP unless another code is named, on r²SCAN+rVV10 structures that the learned potential PET-MAD searched, at 0 K with static nuclei. One-shot HSE06 is HSE06's energy and levels on r²SCAN+rVV10's orbitals, without self-consistency. It hasn't been checked against measurements. A search with twice the effort, from another seed, found a lower form, by over 0.02 J/m², in 3 of 34 films with an ending or moved ions that keep their phase. The largest gain was 0.09 J/m², or 8% of their mean surface energy. The records give the forms so found, but a film with no such start may have missed as much."], "members": [{"member": "HfO2", "note": "The bare film that its change counts from is only metastable, 0.06 J/m² over one that has left the phase, in r²SCAN+rVV10.", "r²SCAN+rVV10": -0.01}, {"member": "ZrO2", "note": "The bare film that its change counts from is only metastable, 0.03 J/m² over one that has left the phase, in r²SCAN+rVV10.", "r²SCAN+rVV10": -0.01}, {"member": "Hf0.5Zr0.5O2", "note": "The bare film that its change counts from is only metastable, 0.04 J/m² over one that has left the phase, in r²SCAN+rVV10.", "r²SCAN+rVV10": -0.1}]}, {"quantity": "the polar shift in the film's middle, as a percentage of the crystal's", "methods_and_checks": ["Single points, in VASP unless another code is named, on r²SCAN+rVV10 structures that the learned potential PET-MAD searched, at 0 K with static nuclei. One-shot HSE06 is HSE06's energy and levels on r²SCAN+rVV10's orbitals, without self-consistency. It hasn't been checked against measurements. A search with twice the effort, from another seed, found a lower form, by over 0.02 J/m², in 3 of 34 films with an ending or moved ions that keep their phase. The largest gain was 0.09 J/m², or 8% of their mean surface energy. The records give the forms so found, but a film with no such start may have missed as much."], "members": [{"member": "HfO2", "note": "The bare film that its change counts from is only metastable, 0.06 J/m² over one that has left the phase, in r²SCAN+rVV10.", "r²SCAN+rVV10": 101.0}, {"member": "ZrO2", "note": "The bare film that its change counts from is only metastable, 0.03 J/m² over one that has left the phase, in r²SCAN+rVV10.", "r²SCAN+rVV10": 101.0}, {"member": "Hf0.5Zr0.5O2", "note": "The bare film that its change counts from is only metastable, 0.04 J/m² over one that has left the phase, in r²SCAN+rVV10.", "r²SCAN+rVV10": 101.0}]}]}